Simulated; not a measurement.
{"formula": "Ag", "space_group": "P6_3/mmc", "property": "lattice thermal conductivity", "of": {"temperature_K": 300}, "method": {"name": "the phonons' Boltzmann equation with three-phonon, four-phonon and isotope scattering but none by electrons, and wave-like tunnelling between branches, on forces from r²SCAN", "program": "The DFT code, phono3py 4.13 and FourPhonon 1.3, with our own scripts for the force constants", "known_error": "In our test on six metals, against the lattice's part in published calculations that have the electrons' scattering, three came within 15% and three were about 2 to 4 times too high, and four carbides and nitrides that we checked for their high values were 4 to 9 times too high."}, "notes": ["The conductivity is a mean over directions, for the perfect lattice as it is at 0 K, whether or not that survives to this temperature.", "The force constants were fitted to the forces in 84 randomly displaced supercells.", "In r²SCAN the crystal has no gap, or one of under 0.1 eV. Heat that electrons carry, which is most of a good metal's, is left out, and so is their scattering of phonons. In our test, InAs, InSb and black phosphorus, whose calculated gaps are under 0.1 eV, came within 13% of their measured conductivities. Cu, TiC and θ-TaN came within 15% of the lattice's part in published calculations that have that scattering, but W was 4 times as high. Al was about 2 to 3.5 times as high as published even without it. TiN, HfN, TaC and NbC, which were checked for their high values, were 4 to 9 times as high as published lattice parts.", "The strongest bonds set the cubic forces' share, which says little of a loosely held atom.", "The carriers' medians are weighted by the heat that each mode carries, and that of the free path needn't be the product of the other two. These medians follow whichever modes still carry the heat, so more scattering can raise them.", "Branches are counted from the lowest at each wavevector.", "The phonons' mesh has 3,703 wavevectors, and a listed mode's share of the heat is that of all its equivalent wavevectors together. The modes nearest Γ also stand for the longer waves that the mesh misses, so their shares, and those of the lowest frequencies, depend on the mesh. The four-phonon rates are sampled at random, so the lifetime and share of a mode that is scattered mostly that way can be far off.", "Tunnelling between branches is in the conductivity, and is left out of the shares of the heat and of the medians. Tunnelling isn't calculated again for any figure in grains, with one isotope or without four-phonon scattering.", "The grains' walls are taken to scatter every phonon.", "The heat capacity and the diffusivity too are the vibrations' alone.", "The supercells' electrons are smeared by 0.2 eV, which weakens any anomaly that comes from the Fermi surface.", "Wavevectors q are in the reciprocal axes of the conventional cell."], "structure": {"cell": {"a": 2.9, "c": 9.504}, "sites": [["Ag", "2a", 0, 0, 0], ["Ag", "2c", "1/3", "2/3", 0.25]], "relaxed_in": "r²SCAN", "starting_structure": "a calculated one from the Materials Project"}, "values": {"conductivity_W_per_m_K": 3.0, "conductivity_by_axis_W_per_m_K": {"a": 3.1, "b": 3.1, "c": 2.6}, "isotopically_pure_conductivity_W_per_m_K": 3.0, "conductivity_in_100_nm_grains_W_per_m_K": 2.7, "lattice_thermal_diffusivity_mm2_per_s": 1.3, "isochoric_heat_capacity_MJ_per_m3_K": 2.34, "heat_carriers": {"median_free_path_nm": 4.7, "median_speed_km_per_s": 1.6, "median_lifetime_ps": 2.4, "percent_of_heat_capacity_that_carries_half_the_heat": 8.8}, "frequency_below_which_heat_is_carried_cm-1": {"50%": 82, "90%": 121}, "percent_of_heat_by_frequency_cm-1": {"0 to 20": 4, "20 to 40": 17, "40 to 60": 12, "60 to 80": 15, "80 to 100": 22, "100 to 120": 19, "120 to 140": 8, "over 140": 3}, "percent_of_heat_by_branch": {"1": 10, "2": 12, "3": 17, "4": 8, "5": 9, "6": 5, "7 to 12": 38}, "modes_that_carry_the_most_heat": [{"branch": 3, "at": "q = (1/23, 0, 1/7)", "equivalent_wavevectors": 12, "frequency_cm-1": 28, "speed_km_per_s": 3.6, "lifetime_ps": 26, "percent_of_heat": 3.5}, {"branch": 3, "at": "q = (1/23, 0, 0)", "equivalent_wavevectors": 6, "frequency_cm-1": 22, "speed_km_per_s": 3.7, "lifetime_ps": 32, "percent_of_heat": 2.9}, {"branch": 3, "at": "q = (0, 0, 1/7)", "equivalent_wavevectors": 2, "frequency_cm-1": 20, "speed_km_per_s": 4.0, "lifetime_ps": 40, "percent_of_heat": 1.2}, {"branch": 2, "at": "q = (1/23, 0, 1/7)", "equivalent_wavevectors": 12, "frequency_cm-1": 15, "speed_km_per_s": 2.0, "lifetime_ps": 23, "percent_of_heat": 1.0}, {"branch": 3, "at": "q = (1/23, 1/23, 1/7)", "equivalent_wavevectors": 12, "frequency_cm-1": 40, "speed_km_per_s": 3.1, "lifetime_ps": 11, "percent_of_heat": 0.9}, {"branch": 5, "at": "q = (1/23, 0, 2/7)", "equivalent_wavevectors": 12, "frequency_cm-1": 43, "speed_km_per_s": 3.6, "lifetime_ps": 8.1, "percent_of_heat": 0.9}, {"branch": 3, "at": "q = (2/23, 0, 1/7)", "equivalent_wavevectors": 12, "frequency_cm-1": 46, "speed_km_per_s": 3.4, "lifetime_ps": 7.9, "percent_of_heat": 0.8}, {"branch": 3, "at": "q = (1/23, 1/23, 0)", "equivalent_wavevectors": 6, "frequency_cm-1": 37, "speed_km_per_s": 3.3, "lifetime_ps": 13, "percent_of_heat": 0.7}], "heat_capacity_weighted_anharmonic_linewidth_percent_of_frequency": 3.5, "cubic_forces_at_classical_thermal_displacements_percent_of_harmonic": 25, "four_phonon_percent_of_heat_carrying_phonons_scattering": 20, "tunnelling_percent_of_conductivity": 5}, "measured": ["Measured on Ag (fcc, Fm-3m): thermal conductivity 4.29 W/(cm K) (298 K).", "Measured on Ag (fcc, Fm-3m): thermal conductivity 428 W/(m K) (293 K).", "Measured on Ag (fcc, Fm-3m): thermal conductivity 407 W/(m K) (298 K).", "Measured on Ag (Fm-3m): thermal conductivity 419 W/(m K) (266 to 373 K).", "Measured on Ag (fcc, Fm-3m): thermal conductivity 429 W/(m K) (300 K).", "Measured on Ag (fcc, Fm-3m): thermal conductivity 430 W/(m K).", "Measured on Ag (Fm-3m): thermal conductivity 415 W/(m K) (298 K).", "Measured on Ag (fcc, Fm-3m): thermal conductivity 4.2 W/(cm K), or 420 W/(m K) (298 K).", "Measured on Ag (fcc, Fm-3m): thermal conductivity 420 W/(m K) (293 K)."], "ground_state": {"method": "r²SCAN", "program": "dft", "energy_above_hull_meV_per_atom": 0, "magnetic_order": "none"}, "notes_on_the_results": {"notes": ["The conductivity would be 34% higher without four-phonon scattering, and 9% lower in the relaxation-time approximation.", "Our own correction for the longest sound waves, which phono3py's mesh samples poorly, gives 4% of the conductivity.", "A separate calculation of its harmonic spectrum, by frozen waves, found no imaginary mode at its own wavevectors."]}, "run_times": {"this_property": ["Drawing of randomly displaced supercells: 1 s on 4 vCPUs (AMD EPYC).", "r²SCAN single point, 88 runs: from 10 s (16 atoms, 75 k-points) to 64 s (32 atoms, 96 k-points) on 16 vCPUs, summing to 34 min.", "phono3py and FourPhonon, phonon Boltzmann transport with three-phonon scattering and randomly sampled four-phonon processes, after a fit of force constants to given forces (4 atoms, 3,703 three-phonon q-points): 4.3 min on 16 vCPUs (Intel Xeon).", "Together these used 10 vCPU-hours."]}}